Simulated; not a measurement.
{"formula": "BaPdRuO6", "space_group": "P312", "property": "relaxed structure and formation energy", "method": {"name": "r²SCAN", "program": "dft", "known_error": "On oxides and halides in our tests, it missed measured formation enthalpies by 0.07 eV per atom and volumes by 1% on average. Its competing phases and elements may have used any of our builds. Put on one zero, their energies agreed within 0.13 meV per atom in nine of ten, but about one magnetic run in fifty ended in another state."}, "notes": ["A learned potential took the relaxation's first steps, and DFT finished it. No distortion of lower symmetry was looked for, except any that an order of spins or orbitals brings, so the crystal may be unstable against one.", "The hull is built from a list of measured and predicted phases of these elements, in the same method. Most of those were relaxed by a learned potential and then loosely by DFT, which in a few left the potential's cell as it was.", "In our tests the cohesive energies of 22 transition metals missed by 0.4 eV per atom on average, and a compound carries its elements' errors in proportion.", "The states at the Fermi level are averaged over about 0.1 eV.", "The formation energy is relative to bcc Ba, fcc Pd (ferromagnetic in r²SCAN, unlike the real metal; the moments lower that metal by about 10 meV per Pd atom), hcp Ru and O₂ molecules.", "Our list of phases has no other structure of this formula, so none was compared.", "Without a U, r²SCAN can turn an insulating oxide or halide with moments into a metal.", "The calculation leaves out spin–orbit coupling, which is strong on Ru, and can change or remove the moments, and with them the order and any gap.", "r²SCAN can give a metal moments that are too large, or that the real one lacks, and can choose the wrong order."], "values": {"formation_energy_eV_per_atom": -1.333, "energy_above_hull_meV_per_atom": 43, "cohesive_energy_eV_per_atom": 4.61, "band_gap_eV": 0.0, "states_at_fermi_level_per_eV_per_atom": 0.31, "unenhanced_sommerfeld_coefficient_mJ_per_K2_per_mol_of_atoms": 0.72, "density_g_per_cm3": 5.45, "volume_Å3_per_atom": 14.92, "magnetic_order": "ferromagnetic", "kind_of_order_is_decided_in_this_method": true, "net_moment_μB_per_formula_unit": 2.0, "dimensions_of_bonding": 3, "is_polar": false, "nearest_neighbours_Å": {"Ru–O": 1.92, "Pd–O": 1.98, "Ba–O": 2.67}, "neighbours": {"Ba": "6 O at 2.67 Å [BaO₆ octahedron, angles 81 to 100°]", "Pd": "6 O at 1.98 Å [PdO₆ octahedron, angles 77 to 98°]", "Ru": "6 O at 1.92 Å [RuO₆ octahedron, angles 80 to 98°]", "O": "1 Ru at 1.92 Å, 1 Pd at 1.98 Å (Ru–O–Pd 101°) and 1 Ba at 2.67 Å"}, "shortest_distances_of_other_pairs_Å": {"Pd–Ru": 3.02}, "lowest_mixture_of_other_formulas": [{"formula": "BaRu2O6", "space_group": "P-31m", "share_of_atoms": 0.5, "formation_energy_eV_per_atom": -1.666, "structure_is_by_analogy": true}, {"formula": "BaPdO3", "space_group": "P6_3cm", "share_of_atoms": 0.238, "formation_energy_eV_per_atom": -1.664, "structure_is_by_analogy": true}, {"formula": "BaPd8O16", "space_group": "P2/c", "share_of_atoms": 0.198, "formation_energy_eV_per_atom": -0.733, "structure_is_by_analogy": true}, {"formula": "O2", "space_group": "C2/m", "share_of_atoms": 0.064, "formation_energy_eV_per_atom": -0.028, "structure_is_from": "the Materials Project"}], "energy_above_that_mixture_meV_per_atom": 43}, "structure": {"cell": {"a": 5.226, "c": 5.678}, "sites": [["Ba", "1a", 0, 0, 0], ["Pd", "1d", "1/3", "2/3", 0.5], ["Ru", "1f", "2/3", "1/3", 0.5], ["O", "6l", 0.3882, 0.0092, 0.6896]], "relaxed_in": "r²SCAN", "before_relaxation": {"source": "a calculated one from the Alexandria database", "space_group": "P312", "cell": {"a": 5.323, "c": 5.712}, "sites": [["Ba", "1a", 0, 0, 0], ["Pd", "1d", "1/3", "2/3", 0.5], ["Ru", "1f", "2/3", "1/3", 0.5], ["O", "6l", 0.3892, 0.01, 0.6908]]}}, "notes_on_the_results": {"notes": ["Through its 6 O, Ba shares corners with 6 Pd and 6 Ru. Through its 6 O, Pd shares edges with 3 Ru, and corners with 6 Ba. Through its 6 O, Ru shares edges with 3 Pd, and corners with 6 Ba.", "A distortion to a lower symmetry strains the crystal by up to 1.0% and shifts atoms by up to 0.03 Å, which is averaged out in the structure that is given. Before that averaging, Ru has 6 O (2 at 1.89, 2 at 1.93 and 2 at 1.94 Å)."]}, "run_times": {"relaxation_and_ground_state": ["The learned potential PET-MAD, first guess at the structure, which DFT may not use (9 atoms): 13 s on 4 vCPUs (AMD EPYC).", "r²SCAN single point, 16 runs (9 atoms): from 10 s (150 k-points, spin-polarised, light settings) to 30 s (240 k-points, spin-polarised, light settings) on 4 vCPUs (AMD EPYC), summing to 5.3 min.", "r²SCAN single point, 19 runs (spin-polarised): from 13 s (18 atoms, 147 k-points, light settings) to 84 s (36 atoms, 300 k-points) on 16 vCPUs, summing to 8.9 min.", "r²SCAN relaxation, 4 runs (spin-polarised): from 16 s (9 atoms, 7×7×7 k-mesh, 5 steps) to 49 s (9 atoms, 300 k-points, 12 steps) on 16 vCPUs (AMD EPYC), summing to 2.2 min.", "r²SCAN single point with band energies, 3 runs (9 atoms, 672 k-points, spin-polarised): from 30 s (bands at 17 k-points) to 46 s (bands at 438 k-points) on 16 vCPUs (AMD EPYC), summing to 1.8 min.", "Together these used 3.8 vCPU-hours."]}}